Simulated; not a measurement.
{"formula": "Ba2BiAlO6", "space_group": "Fm-3m", "property": "band gap under pressure", "method": {"name": "r²SCAN, from cells of slightly less and more volume with the shape and atoms relaxed, at 0 K", "program": "dft", "known_error": "In our tests of r²SCAN on nine mostly stiff crystals without moments, the gap's dE/d ln V was on average 1.0 eV from the measured one and its dE/dP 7 meV per GPa, though a soft crystal's error per GPa can be many times that."}, "notes": ["The slopes leave out spin–orbit coupling, which can change them."], "caution": "The crystal's structure or ground state is in some doubt; see the notes after the results.", "structure": {"cell": {"a": 8.128}, "sites": [["Ba", "8c", 0.25, 0.25, 0.25], ["Bi", "4a", 0, 0, 0], ["Al", "4b", 0.5, 0.5, 0.5], ["O", "24e", 0.2597, 0, 0]], "relaxed_in": "r²SCAN", "starting_structure": "a calculated one from the Alexandria database"}, "values": {"gap_slope_with_pressure_meV_per_GPa": 62.3, "gap_slope_with_log_volume_eV": -9.11, "least_direct_gap_slope_with_log_volume_eV": -9.11, "hydrostatic_bulk_modulus_GPa": 146}, "ground_state": {"method": "r²SCAN", "program": "dft", "energy_above_hull_meV_per_atom": 27, "band_gap_eV": 0.27, "band_gap_with_spin_orbit_eV": 0.31, "magnetic_order": "none"}, "notes_on_the_results": {"notes": ["With 1% less and more volume (steps of 0.01 in ln V), and the shape and atoms relaxed, the pressure changes by +1.50 and −1.43 GPa, which is a bulk modulus of 146 GPa.", "The r²SCAN gap changes by +91 meV when squeezed and by −91 meV when stretched, so dE/d ln V is −9.11 eV and dE/dP is 62.3 meV per GPa.", "The gap stays direct, so the least direct gap has nearly the same slope.", "The remaining notes are on the crystal's structure and ground state.", "In r²SCAN, a gap as narrow as this crystal's is often half the real one, or less."]}, "run_times": {"this_property": ["r²SCAN relaxation in a fixed cell, 3 runs (10 atoms, 7×7×7 k-mesh): from 13 s (2 steps) to 15 s (3 steps) on 4 vCPUs (AMD EPYC), summing to 42 s.", "r²SCAN single point with band energies, 3 runs (10 atoms, 6×6×6 k-mesh, bands at 45 k-points): 11 to 12 s each on 4 vCPUs (AMD EPYC), summing to 34 s.", "Together these used 5.1 vCPU-minutes."]}}